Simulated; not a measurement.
{"formula": "Mg2WO5", "space_group": "Cmcm", "property": "quasiparticle band gap", "method": {"name": "G₀W₀ from r²SCAN, without phonons or spin–orbit coupling, but for the values that name the coupling", "program": "dft", "known_error": "In our tests on 47 oxides of early transition metals, G₀W₀ from r²SCAN was nearly always too wide: by 0.3 eV on average against ten band gaps, and by 1.2 against 37 edges of absorption. With Ti, V or Cr that is probably partly because our basis is incomplete."}, "notes": ["For the gap with spin–orbit coupling, each band edge is moved as the coupling moves it in r²SCAN.", "Excitons absorb light below this gap: by some tens of meV in a covalent semiconductor, by up to several tenths of an eV in an oxide, and by 1 to 4 eV where molecular ions or separate groups, such as NO₂⁻ or VO₄³⁻, hold them.", "The DFT code gives the quasiparticle levels, and our own scripts extrapolate them in plane waves and k-points and interpolate them onto a denser mesh of k-points.", "Coordinates of k are in the reciprocal axes of the conventional cell."], "structure": {"cell": {"a": 3.804, "b": 10.061, "c": 10.006}, "sites": [["Mg", "8f", 0, 0.1426, 0.0576], ["W", "4c", 0, 0.8223, 0.25], ["O", "4c", 0, 0.2838, 0.25], ["O", "8f", 0, 0.0446, 0.6243], ["O", "8f", 0, 0.2995, 0.5947]], "relaxed_in": "r²SCAN", "starting_structure": "a calculated one from the Alexandria database"}, "values": {"band_gap_eV": 4.65, "gap_type": "indirect", "valence_top_at": "Γ", "conduction_bottom_at": "zone-boundary point k = (0, 1, 0)", "least_direct_gap_eV": 5.02, "least_direct_gap_at": "Γ", "numerical_error_eV": 0.07, "quasiparticle_weight_at_valence_top": 0.75, "quasiparticle_weight_at_conduction_bottom": 0.79, "gap_between_the_same_states_in_r²SCAN_eV": 2.85, "gap_between_the_same_states_with_bare_exchange_eV": 12.9, "band_gap_with_spin_orbit_eV": 4.62, "least_direct_gap_with_spin_orbit_eV": 4.98}, "ground_state": {"method": "r²SCAN", "program": "dft", "energy_above_hull_meV_per_atom": 74, "band_gap_eV": 2.85, "band_gap_with_spin_orbit_eV": 2.82, "magnetic_order": "none"}, "notes_on_the_results": {"notes": ["On 24 k-points, with the screening and the empty bands cut off at 100 eV, G₀W₀'s gap is an unconverged 4.44 eV. Extrapolating the mesh, from 12 and 24 points, changes that by 0.00 eV. Extrapolating the basis, by runs with harder PAW files and cutoffs of up to 260 eV on a coarser mesh, and by a remainder that is fitted to higher cutoffs in small cells, changes it by +0.21 eV. The numerical error is about ±0.07 eV, mostly from the basis."]}, "run_times": {"this_property": ["G₀W₀@r²SCAN quasiparticle energies with their ground state, 5 runs (16 atoms): from 14 s (4 k-points, 499 bands, 100 eV screening cutoff) to 2.5 min (4 k-points, 999 bands, 165 eV screening cutoff) on 4 vCPUs (Intel Xeon), summing to 4.5 min.", "G₀W₀@r²SCAN quasiparticle energies with their ground state (16 atoms, 4 k-points, 1,901 bands, 260 eV screening cutoff): 46 s on 16 vCPUs (Intel Xeon).", "r²SCAN single point with band energies (16 atoms, 48 k-points, bands at 9 k-points): 11 s on 4 vCPUs (Intel Xeon).", "r²SCAN+SOC single point with band energies (16 atoms, 48 k-points, with a search for the band edges over many further k-points): 7 s on 16 vCPUs (AMD EPYC).", "Together these used 33 vCPU-minutes."]}}